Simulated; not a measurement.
{"formula": "La2Pt6CuB", "space_group": "R-3m", "property": "optical response and colour of a metal", "method": {"name": "r²SCAN", "program": "dft", "known_error": "In our tests on 21 metals, its reflectance near 633 nm missed the measured one by 4 percentage points in the median, but by 19 to 28 in copper, TiN and AuAl₂, and in an earlier test by 38 in VN."}, "notes": ["The spectrum is that of independent particles, without local fields or spin–orbit coupling. The free electrons' damping isn't calculated, but taken as 0.1 eV. The transitions between bands are smeared by 0.1 eV, and their lifetimes, which would smooth peaks and dips, are left out.", "A reflectance is a flat surface's at normal incidence, and the colour is that of its mirror reflection in daylight. They and ε are means over polarisations. The film is free-standing and has that mean ε, and the sunlight is AM1.5G. The sphere is far smaller than the wavelength, and a value for a range is a mean over photon energy.", "r²SCAN misplaces the f levels of La, so the transitions from or to them are unreliable.", "The lowest plasmon is taken as the first energy at which ε₁ rises through zero with an ε₂ under 2, or under 5 if that zero is sharp. The strongest peak of energy loss can lie far higher. Over 8 eV ε₁ often grazes zero, so the plasmon can be many eV wide, and another zero could have counted. Its energy hasn't been tested against measurement."], "structure": {"cell": {"a": 5.636, "c": 19.935}, "sites": [["La", "6c", 0, 0, 0.2878], ["Pt", "18h", 0.1614, 0.8386, 0.1024], ["Cu", "3a", 0, 0, 0], ["B", "3b", 0, 0, 0.5]], "relaxed_in": "r²SCAN", "starting_structure": "a calculated one from the Alexandria database"}, "values": {"unscreened_plasma_energy_of_free_electrons_eV": 3.28, "least_unscreened_plasma_energy_over_polarisations_eV": 2.5, "polarisation_of_plasmon_and_onset": "across c", "lowest_plasmon_eV": 12.05, "interband_onset_eV": null, "reflectance_percent": {"450 nm": 48, "550 nm": 56, "633 nm": 56, "650 nm": 55}, "permittivity_at_633_nm": {"ε1": 2.3, "ε2": 24}, "interband_ε2": {"0.5 eV": 41, "0.75 eV": 39, "1 eV": 29, "1.25 eV": 22, "1.5 eV": 26, "2 eV": 24, "3 eV": 12, "5 eV": 8.5}, "colour_CIELAB": {"L*": 79, "a*": -1, "b*": 7, "C*": 7}, "sunlight_absorbed_by_an_opaque_piece_percent": 45, "daylight_through_a_10_nm_film_percent": 22, "width_of_hyperbolic_range_eV": 0.0, "absorption_of_a_small_sphere_in_water_um2_per_um3": {"400 to 700 nm": 16, "700 to 1350 nm": 4.8}, "mean_interband_ε2_from_800_to_2500_nm": 31}, "ground_state": {"method": "r²SCAN", "program": "dft", "energy_above_hull_meV_per_atom": 34, "magnetic_order": "none"}, "notes_on_the_results": {"notes": ["The free electrons' plasma energy is 3.28 eV (3.6 across c and 2.5 along c). The plasmon is given for light polarised across c, where the crystal conducts best. That polarisation's ε₁ first rises through zero at 0.94 eV, but with an ε₂ of 30 that is too damped to count as a plasmon. The lowest zero that is sharp, or has little loss, is the plasmon at 12.05 eV.", "Up to 8 eV, the mean ε₂ of the transitions between bands has a local peak of 27 at 1.6 eV. For light polarised across c, the ε₂ of the transitions between bands is already over 1 at 0.3 eV, the lowest energy that is looked at, so no onset is given. A clear window, in which it stays under 1 just above the plasmon, is looked for only where the plasmon lies under 5 eV.", "At 633 nm, by axis, ε is 4.6 + 24i across c and −2.3 + 24i along c. Depending on the polarisation, it reflects 54% across c and 58% along c, a contrast of 4 points.", "The absorption of a small sphere of it in water has no strong, clear peak between 0.5 and 5 eV, but rises to 54 μm² per μm³ by 5 eV. The sphere's plasmon needs ε₁ near −3.5 and a small ε₂.", "From 4.88 eV to 5.57 eV, ε₁ is negative for one polarisation and positive for another, and that is the widest of several such stretches. But to count as hyperbolic it has to be larger in size than ε₂ in both, and no such range is 0.05 eV wide. Within that stretch it comes nearest at 5.16 eV, where ε is 0.50 + 8.3i across c and −0.46 + 7.6i along c."]}, "run_times": {"this_property": ["r²SCAN single point with independent-particle optics (10 atoms, 320 k-points, 185 bands, k·p interpolation between the k-points): 1.9 min on 4 vCPUs (AMD EPYC)."]}}